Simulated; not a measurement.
{"formula": "SnNbO4", "space_group": "Cm", "property": "effective masses", "method": {"name": "r²SCAN without spin–orbit coupling or phonons, as the bare bands' conductivity masses, averaged over each edge's carriers at 300 K", "program": "The DFT code and BoltzTraP2 26.3.1", "known_error": "In our tests against HSE06 with spin–orbit coupling, r²SCAN's mean masses were 8% off for the electrons of 12 semiconductors and 13% off for the holes of nine, which were mostly too light."}, "notes": ["A carrier's mass is the harmonic mean over directions.", "The distance to the next band is the least at one k-point, among the states within 0.1 eV of the edge.", "Coordinates of k are in the reciprocal axes of the conventional cell.", "The remaining notes are on the crystal's structure and ground state.", "The gap in r²SCAN is typically 20 to 30% too narrow, by our tests."], "structure": {"cell": {"a": 13.219, "b": 3.832, "c": 6.277, "beta": 92.77}, "sites": [["Sn", "2a", 0, 0, 0], ["Sn", "2a", 0.4258, 0, 0.5137], ["Nb", "2a", 0.1408, 0, 0.5001], ["Nb", "2a", 0.2807, 0, 0.9718], ["O", "2a", 0.1363, 0, 0.8231], ["O", "2a", 0.1887, 0, 0.2219], ["O", "2a", 0.2797, 0, 0.6095], ["O", "2a", 0.3797, 0, 0.2095], ["O", "2a", 0.4414, 0, 0.8373], ["O", "2a", 0.5977, 0, 0.4812], ["O", "2a", 0.7957, 0, 0.9326], ["O", "2a", 0.9764, 0, 0.5171]], "relaxed_in": "r²SCAN", "starting_structure": "a calculated one from the Alexandria database"}, "values": {"electron_mass_mₑ": 2.0, "electron_masses_by_direction_mₑ": {"normal to the ab plane": 1.2, "along b": 1.5, "along a": 38}, "electron_density_of_states_mass_mₑ": 2.9, "effective_density_of_conduction_states_at_300_K_per_cm3": 1.2e+20, "conduction_bottom_at": "zone-boundary point k = (0, 0, 0.5)", "distance_to_the_next_conduction_band_eV": 0.69, "hole_mass_mₑ": 2.5, "hole_masses_by_direction_mₑ": {"along b": 1.7, "at 27° from c": 2.3, "at 27° from the normal to the bc plane": 5.1}, "hole_density_of_states_mass_mₑ": 4.1, "effective_density_of_valence_states_at_300_K_per_cm3": 2.1e+20, "valence_top_at": "near k = (1, 0.45, −0.01)", "distance_to_the_next_valence_band_eV": 1.84}, "ground_state": {"method": "r²SCAN", "program": "dft", "energy_above_hull_meV_per_atom": 103, "magnetic_order": "none"}, "run_times": {"this_property": ["r²SCAN single point with band energies, 5 runs (12 atoms, 60 k-points): from 7 s (bands at 112 k-points) to 13 s (bands at 320 k-points) on 16 vCPUs, summing to 53 s.", "r²SCAN single point with band energies (12 atoms, 60 k-points, bands at 1 k-point): 10 s on 4 vCPUs (AMD EPYC).", "BoltzTraP2, band interpolation and Boltzmann transport (12 atoms, 2 bands, 616 irreducible k-points): 6 s on 4 vCPUs (Intel Xeon).", "Together these used 15 vCPU-minutes."]}}